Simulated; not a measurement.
{"formula": "Yb2FeC4", "space_group": "Ibam", "property": "plasma frequency and Fermi velocity", "method": {"name": "r²SCAN", "program": "The DFT code and BoltzTraP2 26.3.1", "known_error": "In our tests on 28 metals, its plasma frequencies missed the measured ones by 13% in the median and were mostly too high, most of all in the magnets Fe and FeSn, at 1.7 and 2.6 times the measured."}, "notes": ["BoltzTraP2 interpolated the bands from 2602 irreducible k-points. The sums over the Fermi surface are at 300 K, without spin–orbit coupling, averaged over magnetic domains. The plasma frequency is Drude's, unscreened. All electrons are taken to have one mean free path λ, which isn't calculated. Correlations that make electrons heavier are left out.", "These are the figures of the magnetic order that is given, and can change much with that order.", "The remaining notes are on the crystal's structure and ground state.", "r²SCAN binds trivalent Yb too weakly, by about 0.6 eV for each Yb atom beyond its usual error, and divalent YbCl₂ by 0.4, in our tests against measurement. It also puts Yb's filled 4f levels too high, which narrows the gap of a compound of divalent Yb or closes it. r²SCAN puts the magnetic metals Cr, Fe and Co too low in energy beside many of their compounds, so one that has been made can seem unstable, most of all where that element is among its competing phases.", "r²SCAN can give a metal moments that are too large, or that the real one lacks, and can choose the wrong order."], "caution": "The crystal's structure or ground state is in some doubt; see the notes after the results.", "structure": {"cell": {"a": 7.568, "b": 9.581, "c": 4.97}, "sites": [["Yb", "8j", 0.1589, 0.3561, 0], ["Fe", "4a", 0, 0, 0.25], ["C", "8j", 0.1544, 0.6282, 0], ["C", "8j", 0.1789, 0.0853, 0]], "relaxed_in": "r²SCAN", "starting_structure": "a calculated one from the Materials Project"}, "values": {"plasma_frequency_eV": 1.16, "rms_fermi_velocity_1e5_m_per_s": 0.93, "resistivity_times_mean_free_path_1e-16_ohm_m2": 38.6, "lowest_plasma_frequency_eV": 0.98, "highest_plasma_frequency_eV": 1.26, "resistivity_times_mean_free_path_along_best_axis_1e-16_ohm_m2": 33.5, "resistivity_times_mean_free_path_along_worst_axis_1e-16_ohm_m2": 49.6}, "ground_state": {"method": "r²SCAN", "program": "dft", "energy_above_hull_meV_per_atom": 26, "magnetic_order": "antiferromagnetic"}, "notes_on_the_results": {"notes": ["The plasma frequency is 1.26 eV along a, 1.21 along c and 0.98 along b, with a root mean square of 1.16. On their own k-mesh, these sums have 0.76 states per eV and atom at the Fermi level.", "The resistivity times λ is 33.5 × 10⁻¹⁶ Ω m² along a, 36.0 along c and 49.6 along b, with a harmonic mean of 38.6.", "The remaining notes are on the crystal's structure and ground state.", "In its magnetic order, a distortion shifts atoms by up to 0.02 Å, which is averaged out in the structure that is given.", "Spin–orbit coupling takes the ground state's density of states at the Fermi level from 0.74 to 1.03 per eV per atom. So large a change may come from a sharp peak, and is then unreliable."]}, "run_times": {"this_property": ["r²SCAN single point with band energies, 24 runs (28 atoms, 280 k-points, spin-polarised): from 5.8 min to 11 min (both of those: bands at 160 k-points) on 16 vCPUs (AMD EPYC), summing to 3.0 h.", "BoltzTraP2, band interpolation and Boltzmann transport, 4 runs (28 atoms, 52 bands): from 8 s (123 irreducible k-points) to 38 s (2,602 irreducible k-points) on 4 vCPUs, summing to 68 s.", "Together these used 47 vCPU-hours."]}}